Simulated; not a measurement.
{"formula": "LaCuZn2Al", "space_group": "Imm2", "property": "plasma frequency and Fermi velocity", "method": {"name": "r²SCAN", "program": "The DFT code and BoltzTraP2 26.3.1", "known_error": "In our tests on 28 metals, its plasma frequencies missed the measured ones by 13% in the median and were mostly too high, most of all in the magnets Fe and FeSn, at 1.7 and 2.6 times the measured."}, "notes": ["BoltzTraP2 interpolated the bands from 331 irreducible k-points. The sums over the Fermi surface are at 300 K, without spin–orbit coupling. The plasma frequency is Drude's, unscreened. All electrons are taken to have one mean free path λ, which isn't calculated. Correlations that make electrons heavier are left out."], "structure": {"cell": {"a": 4.21, "b": 4.244, "c": 10.662}, "sites": [["La", "2a", 0, 0, 0], ["Cu", "2a", 0, 0, 0.3798], ["Zn", "2a", 0, 0, 0.6135], ["Zn", "2b", 0, 0.5, 0.2536], ["Al", "2b", 0, 0.5, 0.7543]], "relaxed_in": "r²SCAN", "starting_structure": "a calculated one from the Alexandria database"}, "values": {"plasma_frequency_eV": 4.76, "rms_fermi_velocity_1e5_m_per_s": 5.09, "resistivity_times_mean_free_path_1e-16_ohm_m2": 12.1, "lowest_plasma_frequency_eV": 4.01, "highest_plasma_frequency_eV": 5.17, "resistivity_times_mean_free_path_along_best_axis_1e-16_ohm_m2": 10.2, "resistivity_times_mean_free_path_along_worst_axis_1e-16_ohm_m2": 17.7}, "ground_state": {"method": "r²SCAN", "program": "dft", "energy_above_hull_meV_per_atom": 41, "magnetic_order": "none"}, "notes_on_the_results": {"notes": ["The plasma frequency is 5.17 eV along a, 5.01 along b and 4.01 along c, with a root mean square of 4.76. On their own k-mesh, these sums have 0.64 states per eV and atom at the Fermi level.", "The resistivity times λ is 10.2 × 10⁻¹⁶ Ω m² along a, 10.6 along b and 17.7 along c, with a harmonic mean of 12.1."]}, "run_times": {"this_property": ["r²SCAN single point with band energies, 3 runs (5 atoms, 480 k-points): from 14 s (bands at 152 k-points) to 22 s (bands at 320 k-points) on 4 vCPUs (AMD EPYC), summing to 54 s.", "BoltzTraP2, band interpolation and Boltzmann transport, 2 runs (5 atoms, 5 bands): 6 s (152 irreducible k-points) and 7 s (331 irreducible k-points) on 4 vCPUs (AMD EPYC).", "Together these used 4.5 vCPU-minutes."]}}